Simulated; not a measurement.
{"case": "H as an interstitial at the interface of In₀.₅Ga₀.₅P on GaAs(001)", "method": "The results below are calculated by density functional theory, and not measured. Each follows the name of its functional. The learned potential PET-MAD relaxed 120 starting structures. From its lowest, the roomiest holes and displacements of the best, r²SCAN in our DFT code (PAW, 500 eV, Gaussian smearing of 0.1 eV) relaxed 30 to 0.02 eV/Å on a shifted 3×3 k-mesh, and gave the listed sites' values on 7×7. The cell keeps the clean superlattice's size. HSE06, also in our DFT code, ran on the whole cell at r²SCAN's structures. Its value is its difference from r²SCAN on 2×2, added to r²SCAN's. Taking that on 2×2 with another shift instead moves the energies and shifts that are given by up to 0.10 eV. Band edges are the bulk crystal's in the same functional, placed in the cell by the potential at its atoms. A site has spin only where a moment is given, but HSE06 also allows it on the others that have no wide gap. Nothing has spin–orbit coupling.", "check_against_measurements": "Eight partition energies, of B, P and As between Si or Ge and SiGe and of Be and Zn at junctions on GaAs and InP, were compared with values worked out from measured concentrations, after scaling to the measured alloy where that differed. r²SCAN had the preferred side right in all eight and missed them by 0.05 eV (root mean square), and HSE06 by 0.07 eV, against 0.12 eV for guessing no preference. Arsenic was tested only against Ge, and the values on Si are means over two ordered alloys, of which that with 25% Ge gave P no preference. No measurement tested the segregation energies to the interface itself, the shifts, the offsets, any interstitial, any other dopant or host, or any other sort of junction.", "numerical_checks": "In 13 cases at such junctions, r²SCAN single points in VASP came within 0.02 eV of our DFT code's for one segregation energy each and any shift, and a finer k-mesh moved those by up to 0.02 eV. A longer search found no lower site for that energy. In eight more, with Li, Na, Cu, Br, Tl, Pb, Sc and Cd, r²SCAN in VASP came within 0.03 eV.", "limits": "This is one ordered interface at 0 K, with one dopant atom in each cell. It has no steps, dislocations, vacancies, clusters or second phases, which can dominate a real sample, and nothing tests whether so much of the dopant would dissolve.", "interface": "Calculated figures here are r²SCAN's, unless another method is named. The cell is a coherent (001) superlattice of 30 Å of GaAs and 27 Å of In₀.₅Ga₀.₅P, in the zinc-blende structure, at r²SCAN's lattice constant of GaAs (a = 5.667 Å). The In₀.₅Ga₀.₅P is compressed by 0.2% in the plane. The In₀.₅Ga₀.₅P is an ordered stand-in for the random alloy, in which every P has two In and two Ga neighbours. Its cations have the CuAu order, along an axis in the interface's plane. At both interfaces the GaAs ends in As, which bonds to In and Ga. The atoms and the period were relaxed in r²SCAN from the ideal lattice's sites. No intermixed or stepped interface was tried, and there are no dislocations.", "definitions": "The segregation energy is that of the cell with H on the lowest site found at the interface, less that with it on the lowest found in one side's interior, both as an interstitial. It is negative where the dopant prefers the interface, which reaches from about 2.9 Å under the boundary to 2.9 Å over it. The boundary is the height at which GaAs, below, meets In₀.₅Ga₀.₅P. The energies in sites count from that lowest site at the interface. Every cell is neutral and has one dopant, so in an interior too the dopants form a sheet. Its carriers can pass to the other side, 1 to 2 nm away, so that reference isn't a bulk crystal's at a set Fermi level. The shift is the rise that the dopant gives to the bands of In₀.₅Ga₀.₅P against those of GaAs, from the electrostatic potential at each side's deep atoms, followed along its slope to the boundary. Only one of the cell's two interfaces is doped. An offset is the edge of In₀.₅Ga₀.₅P less that of GaAs. It wasn't tried in place of As, Ga, In or P, where it may lie lower.", "warnings": ["There is no value at a lower density, so how far the results are from a lone dopant's is untested."], "dopant_density_in_1e14_per_cm2": 1.56, "segregation_energy_eV": {"from the interior of GaAs": {"r2SCAN": -0.21, "HSE06": -0.2}, "from the interior of In₀.₅Ga₀.₅P": {"r2SCAN": 0.05, "HSE06": 0.09}}, "band_offset_shift_eV": {"r2SCAN": 0.02, "HSE06": 0.02}, "lowest_site_at_the_interface": {"relaxed_in": "r2SCAN", "place": "the interface", "sort": "as an interstitial", "height_over_the_boundary_A": 1.5, "neighbours": "1 P at 1.57 Å and 1 Ga at 1.75 Å", "moment_muB": {"r2SCAN": 0.9}}, "partition_energy_eV": {"inside In₀.₅Ga₀.₅P less inside GaAs": {"r2SCAN": -0.26, "HSE06": -0.29}}, "band_offsets_eV": {"r2SCAN": {"clean": {"valence": -0.23, "conduction": 0.2}, "doped": {"valence": -0.21, "conduction": 0.22}}, "HSE06": {"clean": {"valence": -0.27, "conduction": 0.16}, "doped": {"valence": -0.25, "conduction": 0.18}}}, "sites": [{"relaxed_in": "r2SCAN", "place": "the interior of GaAs", "sort": "as an interstitial", "height_over_the_boundary_A": -17.1, "neighbours": "1 Ga at 1.67 Å and 1 As at 1.69 Å", "counts_as_the_interface": false, "energy_eV": {"r2SCAN": 0.21, "HSE06": 0.2}}, {"relaxed_in": "r2SCAN", "place": "the interior of GaAs", "sort": "as an interstitial", "height_over_the_boundary_A": -16.6, "neighbours": "1 As at 1.62 Å", "moment_muB": {"r2SCAN": 1.0}, "counts_as_the_interface": false, "energy_eV": {"r2SCAN": 0.25}}, {"relaxed_in": "r2SCAN", "place": "the interface", "sort": "as an interstitial", "height_over_the_boundary_A": -2.9, "neighbours": "1 Ga at 1.67 Å and 1 As at 1.68 Å", "counts_as_the_interface": true, "energy_eV": {"r2SCAN": 0.16}, "band_offset_shift_eV": {"r2SCAN": null}}, {"relaxed_in": "r2SCAN", "place": "the interface", "sort": "as an interstitial", "height_over_the_boundary_A": -1.3, "neighbours": "1 Ga at 1.67 Å and 1 As at 1.69 Å", "counts_as_the_interface": true, "energy_eV": {"r2SCAN": 0.12}, "band_offset_shift_eV": {"r2SCAN": null}}, {"relaxed_in": "r2SCAN", "place": "the interface", "sort": "as an interstitial", "height_over_the_boundary_A": 0.2, "neighbours": "1 Ga at 1.65 Å and 1 As at 1.76 Å", "moment_muB": {"r2SCAN": 1.0}, "counts_as_the_interface": true, "energy_eV": {"r2SCAN": 0.1, "HSE06": 0.1}, "band_offset_shift_eV": {"r2SCAN": -0.02, "HSE06": -0.03}}, {"relaxed_in": "r2SCAN", "place": "the interface", "sort": "as an interstitial", "height_over_the_boundary_A": 1.5, "neighbours": "1 P at 1.57 Å and 1 Ga at 1.75 Å", "moment_muB": {"r2SCAN": 0.9}, "counts_as_the_interface": true, "energy_eV": {"r2SCAN": 0.0, "HSE06": 0.0}, "band_offset_shift_eV": {"r2SCAN": 0.02, "HSE06": 0.02}}, {"relaxed_in": "r2SCAN", "place": "the interior of In₀.₅Ga₀.₅P", "sort": "as an interstitial", "height_over_the_boundary_A": 11.4, "neighbours": "1 P at 1.56 Å and 1 Ga at 1.76 Å", "moment_muB": {"r2SCAN": 1.0}, "counts_as_the_interface": false, "energy_eV": {"r2SCAN": -0.03}}, {"relaxed_in": "r2SCAN", "place": "the interior of In₀.₅Ga₀.₅P", "sort": "as an interstitial", "height_over_the_boundary_A": 12.5, "neighbours": "1 P at 1.47 Å", "moment_muB": {"r2SCAN": 1.0}, "counts_as_the_interface": false, "energy_eV": {"r2SCAN": -0.05, "HSE06": -0.09}}], "change_in_an_electrons_potential_energy": {"about": "In r²SCAN, with the dopant on that lowest site: the median over the other atoms in slices of 4 Å, against the deep atoms of GaAs.", "height_over_the_boundary_A": [-29, -26, -22, -18, -13, -10, -6, -2, 2, 6, 10, 14, 18, 22, 26], "eV": [0.01, 0.01, 0.01, 0.0, 0.0, -0.01, -0.01, -0.03, -0.04, 0.0, 0.01, 0.01, 0.01, 0.01, 0.01]}, "why_null": ["For a shift in sites: the doped cell has a partly filled band or bent bands, so that the shift depends on where it's read."], "structures": {"about": "Cartesian positions in Å, both relaxed in r²SCAN. The doped one has the lowest site at the interface, and began from PET-MAD's relaxed structure. Atoms count from 1.", "cell": [[8.0147, 0.0, 0.0], [0.0, 8.0147, 0.0], [0.0, 0.0, 56.9266]], "boundary_z": 29.83, "clean": ["As 4.111 2.027 0.758", "As 0.104 6.034 0.758", "As 3.902 5.989 0.758", "As -0.105 1.981 0.758", "Ga 0.000 0.000 2.186", "Ga 4.007 4.008 2.186", "Ga 4.007 0.001 2.144", "Ga -0.001 4.008 2.144", "As 2.012 0.024 3.584", "As 6.020 4.031 3.584", "As 6.001 -0.023 3.584", "As 1.994 3.984 3.584", "Ga 2.003 2.004 5.021", "Ga 6.010 6.011 5.021", "Ga 2.003 6.011 4.979", "Ga 6.011 2.004 4.979", "As 4.016 2.007 6.417", "As 0.009 6.014 6.417", "As 3.998 6.009 6.417", "As -0.009 2.001 6.417", "Ga 0.000 0.000 7.835", "Ga 4.007 4.008 7.836", "Ga 4.007 0.000 7.831", "Ga -0.001 4.008 7.831", "As 2.004 0.003 9.249", "As 6.011 4.010 9.250", "As 6.010 -0.002 9.250", "As 2.002 4.005 9.250", "Ga 2.003 2.004 10.668", "Ga 6.010 6.011 10.668", "Ga 2.003 6.011 10.664", "Ga 6.011 2.004 10.664", "As 4.008 2.004 12.082", "As 0.001 6.011 12.082", "As 4.006 6.011 12.082", "As -0.001 2.004 12.082", "Ga 0.000 0.000 13.499", "Ga 4.007 4.007 13.499", "Ga 4.007 0.000 13.499", "Ga 0.000 4.007 13.499", "As 2.003 0.000 14.915", "As 6.010 4.007 14.915", "As 6.011 0.000 14.915", "As 2.004 4.007 14.915", "Ga 2.004 2.003 16.332", "Ga 6.011 6.011 16.332", "Ga 2.003 6.011 16.332", "Ga 6.011 2.004 16.332", "As 4.007 2.002 17.748", "As 0.000 6.009 17.748", "As 4.007 6.012 17.748", "As 0.000 2.004 17.748", "Ga 0.000 -0.001 19.162", "Ga 4.007 4.007 19.162", "Ga 4.007 0.000 19.167", "Ga 0.000 4.007 19.167", "As 2.001 -0.002 20.581", "As 6.008 4.006 20.581", "As 6.013 0.000 20.581", "As 2.006 4.008 20.581", "Ga 2.003 2.003 21.995", "Ga 6.011 6.011 21.995", "Ga 2.003 6.010 21.999", "Ga 6.010 2.003 22.000", "As 4.004 1.994 23.413", "As -0.003 6.001 23.413", "As 4.009 6.020 23.413", "As 0.002 2.012 23.414", "Ga -0.001 -0.001 24.809", "Ga 4.007 4.007 24.809", "Ga 4.006 0.000 24.851", "Ga -0.001 4.007 24.851", "As 1.979 -0.009 26.246", "As 5.987 3.998 26.246", "As 6.033 0.009 26.246", "As 2.026 4.016 26.246", "Ga 2.003 2.004 27.644", "Ga 6.010 6.011 27.644", "Ga 2.002 6.011 27.686", "Ga 6.010 2.003 27.686", "As 3.983 1.899 29.072", "As -0.024 5.906 29.072", "As 4.029 6.116 29.072", "As 0.022 2.108 29.071", "In -0.001 0.000 30.570", "In 4.006 4.007 30.571", "Ga 4.006 0.000 30.624", "Ga -0.001 4.007 30.624", "P 2.076 -0.110 32.015", "P 6.084 3.898 32.015", "P 5.936 0.110 32.015", "P 1.929 4.117 32.015", "In 2.003 2.004 33.413", "In 6.010 6.012 33.413", "Ga 2.002 6.011 33.458", "Ga 6.010 2.004 33.458", "P 4.082 1.916 34.856", "P 0.075 5.923 34.856", "P 3.931 6.100 34.856", "P -0.077 2.092 34.856", "In -0.001 0.000 36.274", "In 4.006 4.008 36.274", "Ga 4.006 0.000 36.279", "Ga -0.001 4.008 36.279", "P 2.088 -0.088 37.697", "P 6.095 3.919 37.697", "P 5.925 0.089 37.697", "P 1.918 4.096 37.697", "In 2.003 2.004 39.115", "In 6.010 6.011 39.115", "Ga 2.003 6.011 39.119", "Ga 6.010 2.004 39.119", "P 4.091 1.918 40.537", "P 0.084 5.926 40.537", "P 3.922 6.097 40.537", "P -0.086 2.090 40.537", "In -0.001 0.001 41.958", "In 4.007 4.008 41.958", "Ga 4.007 0.000 41.958", "Ga 0.000 4.008 41.958", "P 2.089 -0.085 43.378", "P 6.097 3.922 43.378", "P 5.924 0.086 43.378", "P 1.917 4.094 43.378", "In 2.003 2.004 44.798", "In 6.010 6.011 44.799", "Ga 2.003 6.012 44.799", "Ga 6.010 2.004 44.798", "P 4.093 1.919 46.219", "P 0.085 5.927 46.219", "P 3.921 6.096 46.219", "P -0.087 2.089 46.219", "In 0.000 0.001 47.642", "In 4.007 4.008 47.642", "Ga 4.007 0.000 47.637", "Ga 0.000 4.008 47.637", "P 2.092 -0.084 49.060", "P 6.099 3.923 49.060", "P 5.922 0.085 49.060", "P 1.915 4.093 49.060", "In 2.003 2.004 50.482", "In 6.010 6.011 50.482", "Ga 2.003 6.012 50.477", "Ga 6.010 2.004 50.477", "P 4.095 1.928 51.900", "P 0.088 5.936 51.900", "P 3.918 6.087 51.900", "P -0.089 2.080 51.900", "In -0.001 0.000 53.343", "In 4.007 4.008 53.343", "Ga 4.007 0.000 53.299", "Ga 0.000 4.008 53.299", "P 2.113 -0.073 54.741", "P 6.120 3.934 54.742", "P 5.901 0.074 54.741", "P 1.894 4.081 54.742", "In 2.003 2.004 56.186", "In 6.010 6.012 56.186", "Ga 2.003 6.011 56.133", "Ga 6.010 2.004 56.133"], "doped": ["As 4.182 2.041 0.740", "As 0.175 6.048 0.740", "As 3.971 6.001 0.739", "As -0.036 1.994 0.739", "Ga 0.077 0.014 2.164", "Ga 4.085 4.022 2.164", "Ga 4.084 0.014 2.121", "Ga 0.077 4.021 2.121", "As 2.093 0.039 3.558", "As 6.100 4.047 3.558", "As 6.081 -0.008 3.558", "As 2.074 3.999 3.558", "Ga 2.090 2.020 4.992", "Ga 6.098 6.027 4.992", "Ga 2.090 6.027 4.949", "Ga 6.098 2.020 4.949", "As 4.106 2.024 6.384", "As 0.099 6.031 6.384", "As 4.087 6.026 6.384", "As 0.079 2.018 6.384", "Ga 0.096 0.018 7.799", "Ga 4.104 4.025 7.799", "Ga 4.104 0.018 7.794", "Ga 0.096 4.025 7.795", "As 2.104 0.022 9.209", "As 6.111 4.029 9.210", "As 6.108 0.017 9.210", "As 2.101 4.024 9.210", "Ga 2.110 2.023 10.625", "Ga 6.117 6.031 10.626", "Ga 2.110 6.031 10.620", "Ga 6.117 2.023 10.621", "As 4.117 2.025 12.037", "As 0.110 6.033 12.035", "As 4.114 6.032 12.037", "As 0.108 2.024 12.035", "Ga 0.116 0.022 13.449", "Ga 4.123 4.029 13.449", "Ga 4.123 0.022 13.450", "Ga 0.117 4.029 13.447", "As 2.121 0.023 14.864", "As 6.130 4.031 14.860", "As 6.130 0.023 14.863", "As 2.121 4.030 14.862", "Ga 2.128 2.028 16.276", "Ga 6.138 6.033 16.274", "Ga 2.128 6.034 16.276", "Ga 6.138 2.029 16.273", "As 4.137 2.030 17.685", "As 0.127 6.034 17.691", "As 4.137 6.035 17.686", "As 0.127 2.031 17.691", "Ga 0.134 0.025 19.100", "Ga 4.143 4.033 19.100", "Ga 4.148 0.026 19.094", "Ga 0.135 4.033 19.109", "As 2.146 0.026 20.502", "As 6.143 4.033 20.521", "As 6.148 0.028 20.515", "As 2.146 4.035 20.518", "Ga 2.155 2.023 21.919", "Ga 6.152 6.041 21.930", "Ga 2.157 6.047 21.923", "Ga 6.153 2.029 21.935", "As 4.148 2.018 23.351", "As 0.153 6.046 23.326", "As 4.153 6.051 23.352", "As 0.157 2.031 23.330", "Ga 0.146 0.030 24.741", "Ga 4.155 4.034 24.742", "Ga 4.157 0.028 24.796", "Ga 0.180 4.042 24.731", "As 2.122 0.021 26.187", "As 6.184 4.030 26.110", "As 6.189 0.037 26.190", "As 2.166 4.049 26.177", "Ga 2.150 2.037 27.579", "Ga 6.198 6.001 27.542", "Ga 2.155 6.041 27.625", "Ga 6.213 2.076 27.575", "As 4.181 2.030 28.927", "As 0.126 5.924 29.033", "As 4.217 6.101 28.954", "As 0.177 2.124 29.043", "In -0.036 0.012 30.539", "In 4.099 4.056 30.557", "Ga 4.269 0.078 30.329", "Ga 0.095 4.026 30.600", "P 1.668 -0.127 32.376", "P 6.169 3.922 31.997", "P 5.935 0.140 31.999", "P 2.005 4.128 32.017", "In 1.992 2.080 33.516", "In 6.017 6.033 33.400", "Ga 1.947 5.928 33.596", "Ga 6.041 2.031 33.450", "P 4.116 1.923 34.870", "P 0.013 5.870 34.949", "P 3.945 6.091 34.877", "P -0.099 2.123 34.926", "In 0.008 -0.003 36.294", "In 4.016 4.005 36.310", "Ga 4.023 -0.001 36.297", "Ga -0.061 3.992 36.385", "P 2.101 -0.089 37.711", "P 6.057 3.909 37.790", "P 5.936 0.088 37.725", "P 1.916 4.092 37.725", "In 2.014 1.999 39.138", "In 6.013 6.025 39.161", "Ga 2.015 6.010 39.141", "Ga 6.005 1.984 39.174", "P 4.089 1.905 40.580", "P 0.100 5.927 40.562", "P 3.924 6.102 40.573", "P -0.072 2.083 40.564", "In 0.021 -0.002 41.986", "In 4.024 4.006 41.981", "Ga 4.014 -0.005 41.998", "Ga 0.019 4.006 41.977", "P 2.103 -0.087 43.413", "P 6.118 3.922 43.395", "P 5.945 0.085 43.400", "P 1.936 4.094 43.399", "In 2.030 2.008 44.820", "In 6.039 6.010 44.815", "Ga 2.028 6.008 44.821", "Ga 6.038 2.005 44.814", "P 4.124 1.923 46.232", "P 0.113 5.927 46.236", "P 3.951 6.097 46.233", "P -0.059 2.093 46.234", "In 0.037 0.004 47.651", "In 4.046 4.011 47.653", "Ga 4.044 0.003 47.645", "Ga 0.035 4.010 47.650", "P 2.132 -0.079 49.064", "P 6.138 3.928 49.068", "P 5.961 0.090 49.065", "P 1.954 4.097 49.065", "In 2.051 2.009 50.483", "In 6.058 6.018 50.484", "Ga 2.050 6.017 50.478", "Ga 6.057 2.009 50.480", "P 4.145 1.936 51.898", "P 0.138 5.944 51.898", "P 3.967 6.095 51.897", "P -0.039 2.087 51.897", "In 0.058 0.009 53.337", "In 4.065 4.016 53.337", "Ga 4.063 0.008 53.291", "Ga 0.056 4.016 53.291", "P 2.173 -0.063 54.731", "P 6.180 3.945 54.731", "P 5.960 0.084 54.731", "P 1.952 4.091 54.731", "In 2.071 2.015 56.172", "In 6.079 6.022 56.172", "Ga 2.070 6.022 56.117", "Ga 6.077 2.015 56.116", "H 2.862 -0.107 31.360"]}, "run_times": ["r²SCAN relaxation in our DFT code, 25 runs (160 to 161 atoms): 186 to 850 s each on 16 vCPUs (AMD EPYC, Intel Xeon).", "search of the dopant's sites with the learned potential PET-MAD (160 atoms): 233 s on 16 vCPUs (Intel Xeon).", "r²SCAN relaxation in our DFT code, 10 runs (161 atoms): 234 to 830 s each on 32 vCPUs (AMD EPYC).", "r²SCAN single point in our DFT code, 6 runs (161 atoms): 520 to 1,225 s each on 60 vCPUs (AMD EPYC, Intel Xeon).", "r²SCAN single point in our DFT code, 10 runs (160 to 161 atoms): 235 to 713 s each on 32 vCPUs (AMD EPYC).", "HSE06 single point in our DFT code, 2 runs (160 atoms): 162 s each on 32 vCPUs (AMD EPYC).", "HSE06 single point in our DFT code, 8 runs (161 atoms): 208 to 721 s each on 60 vCPUs (AMD EPYC, Intel Xeon).", "r²SCAN single point in our DFT code, 10 runs (160 to 161 atoms): 94 to 229 s each on 16 vCPUs (AMD EPYC).", "r²SCAN band edges of a bulk crystal in our DFT code, 4 runs (2 to 8 atoms): 2 to 15 s each on 16 vCPUs (AMD EPYC).", "HSE06 band edges of a bulk crystal in our DFT code, 2 runs (2 to 8 atoms): 8 to 30 s each on 16 vCPUs (AMD EPYC)."]}